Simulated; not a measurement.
{"formula": "LaFe2AsN", "space_group": "Cmcm", "property": "surface energy and work function", "of": {"face": "(0 0 1)", "termination": "half a plane of LaAs, with Fe at 1.53 Å beneath it as cut"}, "method": {"name": "r²SCAN on a slab", "program": "dft", "known_error": "In our r²SCAN tests on four faces of Fe and Ni, work functions were 0.25 to 1.0 eV too low, and Fe's mean surface energy matched measurement; other magnets' are untested."}, "notes": ["The slab was started in the crystal's magnetic order, and no other was tried at the face.", "The surface stress is rough: in our test on one face of a metal, it went from 0.8 to 1.9 N/m with the mesh and the thickness.", "The moments are sizes, for each element's outermost atoms, however deep those lie. Each is within a sphere whose radius is about 0.4 of its atom's shortest bond, so a change in that bond at the face changes the value by that alone.", "The cut leaves half of one plane on each side, and a face that ends in a whole plane can have very different values.", "The cut breaks 19.3 La–Fe (3.23 to 3.35 Å), 14.4 Fe–As (2.45 to 2.51 Å), 9.6 La–N (2.67 Å), 4.8 La–As (3.02 Å) and 4.8 La–La (3.82 Å) bonds per nm², for the two new faces together.", "The slab is bare and stoichiometric. A learned potential (PET-OMat) chose its cut and starting positions, from which r²SCAN relaxed it. A reconstruction may have been missed, and no other thickness was tried.", "The remaining notes are on the crystal's structure and ground state.", "r²SCAN can give a metal moments that are too large, or that the real one lacks, and can choose the wrong order."], "values": {"surface_energy_J_per_m2": 1.69, "work_function_eV": 3.36, "tensile_surface_stress_averaged_over_directions_N_per_m": 0.9, "outer_atoms_move_out_from_slab_middle_A": {"La": -0.24, "As": -0.06}, "moment_within_spheres_of_topmost_atoms_μB": {"Fe": 2.81}, "their_moment_within_spheres_in_the_crystal_μB": {"Fe": 2.6}}, "structure": {"cell": {"a": 3.733, "b": 11.124, "c": 7.448}, "sites": [["La", "4c", 0, 0.4615, 0.25], ["Fe", "8f", 0, 0.1702, 0.0452], ["As", "4c", 0, 0.7333, 0.25], ["N", "4a", 0, 0, 0]], "relaxed_in": "r²SCAN", "starting_structure": "a calculated one from the Materials Project", "slab": {"atoms": 40, "thickness_A": 14.9, "surface_cell": {"a": 3.73, "b": 11.12, "gamma": 90.0}}}, "ground_state": {"method": "r²SCAN", "program": "dft", "energy_above_hull_meV_per_atom": 3, "magnetic_order": "antiferromagnetic"}, "notes_on_the_results": {"notes": ["Another cut of this face gives 1.47 J/m², as the mean of its two sides."]}, "run_times": {"this_property": ["The learned potential PET-OMat, first guess at the structure, which DFT may not use (20 atoms): 12 s on 4 vCPUs (AMD EPYC).", "The learned potential PET-OMat, screening and relaxations of candidate slabs, 4 runs: from 40 s to 3.1 min (both of those: at most 96 atoms, 1 face) on 16 vCPUs, summing to 8.6 min.", "r²SCAN relaxation in a fixed cell (100 atoms, 16 k-points, spin-polarised, cell with vacuum, 6 steps): 6.1 min on 32 vCPUs (AMD EPYC).", "r²SCAN relaxation in a fixed cell, 3 runs (spin-polarised, cell with vacuum, 6 steps): from 3.2 min (60 atoms, 20 k-points) to 6.3 min (40 atoms, 40 k-points) on 16 vCPUs (AMD EPYC), summing to 14 min.", "r²SCAN single point (100 atoms, 30 k-points, spin-polarised, cell with vacuum): 6.5 min on 32 vCPUs (AMD EPYC).", "r²SCAN single point, 6 runs (spin-polarised): from 44 s (20 atoms, 675 k-points) to 4.7 min (40 atoms, 75 k-points, cell with vacuum) on 16 vCPUs (AMD EPYC), summing to 17 min.", "Together these used 17 vCPU-hours.", "These runs were for 4 cuts of its faces together."]}}